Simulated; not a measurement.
{"formula": "Sc2AgGa3", "space_group": "P3m1", "property": "electric field gradients and quadrupole couplings", "method": {"name": "r²SCAN", "program": "dft", "known_error": "In our tests on 74 crystals, 83 quadrupole couplings of various elements lay typically 10% from the measured ones, and within 25% four times in five, though small ones can be far off."}, "notes": ["The gradients are for atoms at rest. Vzz is the tensor's principal value of largest size. A coupling is the size of eQVzz/h, for the isotope's tabulated quadrupole moment Q (Stone, IAEA, INDC(NDS)-0833, 2021). A site's number counts its element's sites in the structure's order."], "caution": "Some of these results are doubtful; see the notes after them.", "structure": {"cell": {"a": 4.338, "c": 6.763}, "sites": [["Sc", "1a", 0, 0, 0], ["Sc", "1a", 0, 0, 0.4822], ["Ag", "1b", "1/3", "2/3", 0.198], ["Ga", "1b", "1/3", "2/3", 0.7891], ["Ga", "1c", "2/3", "1/3", 0.2783], ["Ga", "1c", "2/3", "1/3", 0.6868]], "relaxed_in": "r²SCAN", "starting_structure": "a guess, made by putting other elements into another crystal's structure, and relaxing or resizing it with learned potentials"}, "values": {"sites": {"Sc1": {"Vzz_1e21_V_per_m2": -1.01, "asymmetry": 0.0, "isotope": "45Sc", "quadrupole_coupling_size_MHz": 5.38, "highest_NQR_line_MHz": 1.15}, "Sc2": {"Vzz_1e21_V_per_m2": -1.64, "asymmetry": 0.0, "isotope": "45Sc", "quadrupole_coupling_size_MHz": 8.7, "highest_NQR_line_MHz": 1.86}, "Ag": {"Vzz_1e21_V_per_m2": 4.79, "asymmetry": 0.0}, "Ga1": {"Vzz_1e21_V_per_m2": 0.04}, "Ga2": {"Vzz_1e21_V_per_m2": 8.96, "asymmetry": 0.0, "Vzz_axis": "along c (towards a neighbouring Ga)", "isotope": "69Ga", "quadrupole_coupling_size_MHz": 37.1, "highest_NQR_line_MHz": 18.5}, "Ga3": {"Vzz_1e21_V_per_m2": 2.0, "asymmetry": 0.0, "Vzz_axis": "along c (towards a neighbouring Ga)", "isotope": "69Ga", "quadrupole_coupling_size_MHz": 8.29, "highest_NQR_line_MHz": 4.14}}}, "ground_state": {"method": "r²SCAN", "program": "dft", "energy_above_hull_meV_per_atom": 0, "magnetic_order": "none"}, "notes_on_the_results": {"notes": ["At Ga1, a coarser mesh of k-points changes the gradient by 42%.", "By Löwdin's projections, Ga1's p orbital along the axis of Vzz holds 0.90 electrons, and the two across it 0.82 each on average; Ga2's p orbital along the axis of Vzz holds 0.75 electrons, and the two across it 1.04 each on average; Ga3's p orbital along the axis of Vzz holds 0.76 electrons, and the two across it 0.81 each on average. These counts move charge from anions to cations, so they compare only between sites with like neighbours, and to about 0.03 electron. In our tests such counts followed large changes of a gradient, but not always those of about 10%.", "At Sc1, Sc2 and Ag, a coarser mesh of k-points may change the gradient by up to a quarter, or by 0.04 × 10²¹ V/m² where it is small.", "At Ga1 the asymmetry comes out as 0.00, with Vzz along c (towards a neighbouring Ag), and 69Ga's coupling and highest NQR line as 0.147 and 0.073 MHz. Only Vzz is given as a value, and it shows only that the gradient is near zero, since in a metal so small a one may be mostly the k-mesh's noise."]}, "run_times": {"this_property": ["r²SCAN single point with electric field gradients (6 atoms, 4,356 k-points): 22 s on 16 vCPUs (AMD EPYC).", "r²SCAN single point with electric field gradients (6 atoms, 2,250 k-points): 45 s on 4 vCPUs (AMD EPYC).", "r²SCAN single point (6 atoms, 972 k-points): 29 s on 4 vCPUs (AMD EPYC).", "Together these used 11 vCPU-minutes."]}}